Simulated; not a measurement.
{"formula": "Y2WO6", "space_group": "P2/c", "property": "core-level shift in X-ray photoemission", "of": {"line": "W 4f", "reference": "tungsten, in space group 229"}, "method": {"name": "r²SCAN without spin–orbit coupling, with a core electron taken out of one atom in a supercell of 72 atoms, and the valence electrons relaxed (ΔSCF). Our own script subtracts the reference crystal's result", "program": "VASP 6.6.1, with our DFT code and pydefect 0.10.1 for a charged supercell's images", "known_error": "In our tests on 16 lines of oxides with a gap, 11 shifts were 0.4 to 1.5 eV above the measured ones, by 1.1 on average, and the others, which were Ti's and those of the narrow-gap Bi₂O₂Se, were up to 0.8 below them."}, "notes": ["The hole leaves the supercell charged. The screening part includes a correction of +0.47 eV for its periodic images, with the electrons' permittivity of 4.3 to 4.7 that our DFT code gives in r²SCAN.", "Counted from the valence band's top, as the known error's measurements of such crystals are too, a shift tells as much of that top as of the atom's charge. Counted from the Fermi level, as most spectra are, the line would lie higher by up to that top's real distance from the conduction band. The top is r²SCAN's, whose error differs between kinds of state, so a small shift between two crystals with unlike tops may be the functional's.", "A positive shift is a higher binding energy than the reference's. The initial-state part is from the level's depth in the ground state, and the screening part is positive where the hole is screened less well than in the reference. Satellites, vibrations and surfaces are left out.", "The level's depth is from the crystal's own cell, and the screening part from two runs of the supercell with the same settings, with the hole and without. There the hole's atom is a species of its own, and the others may have softer PAW files.", "The reference was calculated at its measured structure.", "The remaining notes are on the crystal's structure and ground state.", "In a wide-gap oxide of Ti, V, Nb, Ta, Mo or W, the gap in r²SCAN is typically 0 to 15% below the measured edge of absorption, by our tests."], "structure": {"cell": {"a": 7.621, "b": 5.339, "c": 11.363, "beta": 104.45}, "sites": [["Y", "2e", 0, 0.182, 0.25], ["Y", "2f", 0.5, 0.2374, 0.25], ["Y", "4g", 0.2985, 0.3113, 0.9222], ["W", "4g", 0.221, 0.2469, 0.613], ["O", "4g", 0.0094, 0.1418, 0.8883], ["O", "4g", 0.1346, 0.3482, 0.4525], ["O", "4g", 0.2103, 0.4872, 0.2281], ["O", "4g", 0.2849, 0.037, 0.7712], ["O", "4g", 0.3516, 0.0208, 0.0702], ["O", "4g", 0.437, 0.4627, 0.6036]], "relaxed_in": "r²SCAN", "starting_structure": "a calculated one from the Materials Project"}, "values": {"binding_energy_from_the_valence_band_top_eV": 33.04, "binding_energy_shift_eV": 1.64, "initial_state_part_eV": 0.14, "screening_part_eV": 1.5, "counted_from": "the valence band's top", "reference_counted_from": "the Fermi level"}, "ground_state": {"method": "r²SCAN", "program": "our DFT code", "energy_above_hull_meV_per_atom": 0, "magnetic_order": "none"}, "run_times": {"this_property": ["Our DFT code, r²SCAN DFPT permittivity and Born charges with their ground state (36 atoms, 18 k-points, further k-points of its own for the field's response): 28 s on 16 vCPUs (AMD EPYC).", "pydefect, image-charge correction: 2 s on 4 vCPUs (AMD EPYC).", "Its runs, timed or not, include those on its reference."]}}